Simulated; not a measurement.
{"material": "amorphous As₂₇Te₇₃", "nominal_atomic_percent": {"As": 27.0, "Te": 73.0}, "how_its_cells_were_made": "A learned potential (a NEP) cooled 6 melts of about 100 atoms (starting temperature 1200 K) at 0.7 to 2.1 K/ps, under 0.3 GPa, and another, PET-MAD, annealed them. VASP, in r²SCAN+rVV10 without spin, then relaxed each glass's atoms and volume at 0 K. The melts were cooled under a load, which was chosen to bring six trial glasses near their measured densities. So fast a quench leaves more disorder than a real glass has, and the composition may really crystallise or unmix.", "cell": "Number 5 of 6. One cell's values scatter about the glass's.", "atoms_in_the_cell": {"As": 26, "Te": 71}, "structure": {"method": "A learned potential's quench, last relaxed in r²SCAN+rVV10 by our DFT code.", "cubic_cell_side_angstrom": 15.034, "positions_angstrom": {"As": [[9.35, 11.34, 3.69], [9.45, 11.94, 6.11], [14.11, 10.35, 3.35], [1.19, 1.39, 10.3], [3.36, 2.47, 9.72], [2.89, 9.36, 13.28], [10.6, 14.43, 13.9], [4.42, 8.95, 5.54], [9.79, 12.51, 0.2], [13.51, 5.9, 7.69], [3.68, 1.52, 4.9], [9.7, 3.99, 8.04], [5.15, 10.23, 8.86], [7.89, 7.34, 3.89], [1.41, 10.35, 0.91], [10.25, 13.14, 11.79], [14.71, 12.05, 1.61], [6.65, 10.45, 13.7], [11.62, 10.87, 6.55], [2.34, 4.21, 1.53], [13.65, 14.49, 13.85], [5.82, 10.83, 6.53], [4.26, 14.15, 5.12], [4.58, 3.12, 1.72], [1.2, 9.04, 3.0], [6.0, 8.06, 13.76]], "Te": [[2.06, 14.19, 11.42], [4.98, 14.7, 0.74], [13.1, 1.31, 3.59], [14.86, 3.42, 12.99], [12.47, 8.87, 1.92], [9.93, 0.8, 6.26], [11.15, 1.33, 1.7], [10.86, 10.65, 13.74], [6.07, 5.5, 4.57], [1.07, 13.6, 3.18], [2.88, 8.53, 7.69], [0.81, 0.03, 8.04], [0.64, 4.98, 8.89], [6.96, 2.64, 10.19], [5.95, 4.92, 11.56], [14.28, 4.01, 0.65], [7.36, 11.55, 9.92], [0.88, 7.43, 10.43], [4.5, 2.0, 14.38], [10.47, 0.42, 10.36], [3.26, 4.27, 11.66], [7.62, 0.09, 1.47], [6.4, 6.35, 7.26], [9.48, 5.57, 10.2], [8.45, 7.93, 12.85], [3.74, 11.27, 1.6], [14.47, 7.59, 5.88], [11.54, 3.95, 0.6], [2.2, 4.99, 4.06], [13.07, 12.81, 5.53], [12.42, 15.0, 7.15], [13.31, 3.86, 6.03], [7.02, 2.33, 4.57], [1.25, 14.73, 13.99], [3.19, 6.34, 0.24], [5.01, 0.79, 10.93], [5.74, 5.43, 1.12], [3.71, 5.88, 7.78], [7.42, 13.5, 12.18], [1.32, 10.36, 11.51], [10.81, 4.82, 4.07], [3.28, 12.1, 8.77], [11.93, 6.74, 13.7], [11.57, 8.89, 9.71], [12.17, 3.16, 8.66], [1.34, 1.91, 6.12], [12.14, 5.18, 11.26], [8.34, 0.8, 13.77], [12.79, 1.73, 12.7], [14.5, 5.61, 3.85], [4.73, 14.2, 7.73], [4.21, 11.63, 13.79], [11.49, 11.56, 9.09], [6.83, 14.48, 4.55], [10.6, 9.01, 3.94], [8.44, 15.01, 8.52], [13.3, 13.25, 11.59], [5.3, 2.5, 6.7], [8.26, 8.85, 10.2], [4.59, 8.25, 11.57], [11.15, 12.81, 2.48], [14.34, 7.93, 14.27], [14.29, 8.98, 8.8], [7.45, 10.7, 1.17], [8.16, 9.66, 6.62], [0.3, 0.96, 1.98], [6.03, 8.74, 2.62], [13.67, 10.66, 13.02], [2.64, 10.67, 4.55], [8.95, 5.81, 2.05], [10.14, 6.05, 6.46]]}}, "density": {"method": "The volume that VASP's r²SCAN+rVV10 gave after the learned potential's quench.", "known_error": "It was about 4% under the measured density in 32 chalcogenide glasses and films.", "g_per_cm3": 5.38}, "thermal_conductivity": {"method": "Calculated by the harmonic theory of Allen and Feldman, in r²SCAN+rVV10 without spin, by our plane-wave PAW DFT code. That relaxed the cell's atoms again at its volume, to 0.003 eV/Å, and found its force constants by perturbation theory, at 300 eV and Γ. They were interpolated to 4×4×4 wavevectors, with the long-ranged forces of the Born charges. A mode's diffusivity sums its couplings to the others by the heat flux, and we gave that sum's delta function a Gaussian's standard deviation of 0.28 meV, which is four spacings of the lower half of the modes. The modes have Bose–Einstein statistics, and the structure is frozen at every temperature. Anharmonicity, the long free paths of sound waves, any electrons' heat and a film's interfaces are left out.", "known_error": "It usually reads low, and it failed its check on changes. For about 35 chalcogenide glasses and films at room temperature, it gave a median of about 0.75 of the measured value, and 0.6 to 1.15 for eight in ten. Most bulk selenides read about 0.7, as did Ge₂Sb₂Te₅, the best-measured film, while one laboratory's films and two Te-rich glasses mostly read high. It followed the changes among bulk Ge–Ga–Se glasses, but among like tellurides it did worse than assuming none. Other temperatures are unchecked, and many such glasses soften or crystallise below 600 K.", "cautions": ["Some of these results are doubtful; see the notes after them."], "at_300_k_w_per_m_k": 0.131, "along_x_y_and_z_at_300_k_w_per_m_k": [0.145, 0.113, 0.136], "by_temperature_w_per_m_k": {"100 K": 0.125, "150 K": 0.129, "200 K": 0.13, "250 K": 0.131, "300 K": 0.131, "400 K": 0.132, "500 K": 0.132, "600 K": 0.132}, "notes_on_the_results": {"cautions": ["In this cell, some interpolated modes away from Γ are imaginary, and are left out."]}}, "dielectric_response": {"method": "Perturbation theory in r²SCAN+rVV10 by our DFT code, on one shifted k-point, with the ions' part from the harmonic modes at Γ. One soft mode can dominate that part in a cell.", "known_error": "These weren't checked against measurements, and defect levels in a quenched cell's gap can inflate them. In 99 chalcogenide cells the electronic constant was a median 6% above that of a method in VASP, and the static one 9%. In this cell, the program warned that the k-points may be too few for this response.", "electronic_dielectric_constant": 16.2, "static_dielectric_constant": 34.9, "mean_born_charges_e": {"As": 0.85, "Te": -0.31}}, "notes_on_the_results": {"remarks": ["1 of the 6 melts showed Bragg peaks at first, and ended amorphous only when cooled again, faster."]}, "run_times": ["r²SCAN+rVV10 relaxation, perturbation theory with a field and Allen–Feldman sums in our DFT code (97 atoms): 3,068 s on 16 vCPUs (AMD EPYC)."]}